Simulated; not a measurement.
{"formula": "Tb", "space_group": "P6_3/mmc", "property": "relaxed structure and ground state", "method": {"name": "SCAN", "program": "VASP 6.6.1", "in_general": "The crystal is relaxed with density functional theory in VASP, a plane-wave PAW code, using SCAN, a meta-GGA functional, with spin. DFT starts from a learned potential's guess (PET-MAD or PET-OMat) where that lies near the starting structure, and from the starting structure too where the guess goes far. A few collinear magnetic orders are tried wherever a moment survives, and the relaxation keeps the starting symmetry unless such an order lowers it. All this is at 0 K, for perfectly ordered crystals, without zero-point energy, spin–orbit coupling, a Hubbard U or long-range dispersion forces. VASP gives the energies, forces and stresses, and our own optimiser moves the atoms and the cell, with the stress corrected for the finite cutoff.", "caveats": ["Holding 4f in the core can leave false steps in formation energy against La and Lu, which keep it in the valence. We haven't measured them in SCAN. A frozen 4f shell overstates the lanthanides' contraction. In our r²SCAN tests against measured cells, insulators' volumes were typically 2% too large with Pr or Nd and 1 to 2% too small with Dy to Tm, against 0.5% too large with Y, La or Lu.", "Our PAW files hold the 4f electrons of Tb in the core, as those of a trivalent ion, so its 4f moments and levels are left out unless a method treats that shell by name."]}, "notes": ["Tb is calculated as trivalent, with its 4f electrons held in the core, so their moment and levels are left out.", "Holding 4f in the core can leave false steps in formation energy against La and Lu, which keep it in the valence. We haven't measured them in SCAN. A frozen 4f shell overstates the lanthanides' contraction. In our r²SCAN tests against measured cells, insulators' volumes were typically 2% too large with Pr or Nd and 1 to 2% too small with Dy to Tm, against 0.5% too large with Y, La or Lu."], "structure": {"cell": {"a": 3.602, "c": 5.62}, "sites": [["Tb", "2c", "1/3", "2/3", 0.25]], "relaxed_in": "SCAN", "starting_structure": "a measured one from the Crystallography Open Database", "before_relaxation": {"space_group": "P6_3/mmc", "cell": {"a": 3.601, "c": 5.694}, "sites": [["Tb", "2c", "1/3", "2/3", 0.25]]}}, "values": {"volume_Å3_per_atom": 31.57, "density_g_per_cm3": 8.36, "formation_energy_eV_per_atom": 0.0, "band_gap_eV": 0.0, "magnetic_order_without_4f_moments": "ferromagnetic", "net_spin_moment_without_4f_moments_μB_per_formula_unit": 0.28, "largest_atomic_spin_moment_without_4f_moments_μB": 0.16}, "measured": ["Measured at an unlisted temperature: a = 3.601 Å and c = 5.694 Å (Spedding et al., Acta Crystallographica, 1956; COD 9010992). The relaxed volume is 1.2% smaller."], "notes_on_the_results": {"notes": ["Relaxed Tb: space group P6_3/mmc, 2 atoms in the primitive cell, 31.57 Å³ per atom, 8.36 g/cm³", "Neighbours: Tb has 12 Tb (6 at 3.50 and 6 at 3.60 Å) [anticuboctahedron].", "Formation energy: 0.000 eV per atom, from hcp Tb (space group P6_3/mmc, with weak ferromagnetic 5d moments in SCAN).", "Magnetism: undecided, since the lowest states are too close to rank with confidence. The results here are for one of them, which is ferromagnetic, with a net moment of 0.28 μB per formula unit (μ₀M = 0.102 T). The moments within atomic spheres, whose radii are about 0.4 of each atom's shortest bond and so grow with it, are Tb 0.16 μB. DFT often gives a metal weak moments that the real one lacks, so these may not be real. Tb's 4f moment is left out, since its 4f electrons are held in the core.", "This is the lowest state found from six collinear starts. On the structure relaxed from parallel spins, rougher runs with fewer k-points give the states these energies in meV per Tb: parallel, 0; no moments, +6.5. With each relaxed and with the full k-points, the best other state lies 1.7 meV per Tb higher.", "Band gap (SCAN): none, so it is a metal. The density of states at the Fermi level, averaged over about 0.1 eV, is 1.81 per eV per atom. Its spin polarisation is 16%, in favour of the majority spin."]}, "run_times": {"this_calculation": ["VASP, SCAN single point, 10 runs (light settings): from 30 s (2 atoms, 847 k-points) to 5.7 min (4 atoms, 378 k-points, spin-polarised) on 4 vCPUs, summing to 23 min.", "The learned potential PET-OMat, finite-difference Hessian to precondition DFT's relaxation, 3 runs (2 atoms): 7 to 13 s each on 4 vCPUs, summing to 30 s.", "VASP, SCAN relaxation, 2 runs (2 atoms, 3 steps): 3.1 min (2,250 k-points) and 6.8 min (847 k-points, spin-polarised) on 4 vCPUs (AMD EPYC).", "VASP, SCAN relaxation (2 atoms, 2,250 k-points, spin-polarised, 10 steps): 30 min on 16 vCPUs (Intel Xeon).", "VASP, SCAN single point with band energies (2 atoms, 2,250 k-points, bands at 174 k-points, spin-polarised): 2.6 min on 16 vCPUs (Intel Xeon).", "Together these used 11 vCPU-hours."]}}